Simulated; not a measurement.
{"formula": "YCu9Sn2", "space_group": "P4/mbm", "property": "plasma frequency and Fermi velocity", "method": {"name": "r²SCAN", "program": "The DFT code and BoltzTraP2 26.3.1", "known_error": "In our tests on 28 metals, its plasma frequencies missed the measured ones by 13% in the median and were mostly too high, most of all in the magnets Fe and FeSn, at 1.7 and 2.6 times the measured."}, "notes": ["BoltzTraP2 interpolated the bands from 399 irreducible k-points. The sums over the Fermi surface are at 300 K, without spin–orbit coupling. The plasma frequency is Drude's, unscreened. All electrons are taken to have one mean free path λ, which isn't calculated. Correlations that make electrons heavier are left out.", "The remaining notes are on the crystal's structure and ground state.", "r²SCAN puts grey tin, the reference for Sn, about 0.1 eV per atom too far below white tin, the metal (against the real difference in Mehl et al., arXiv:2010.07168). So a metal's formation energy can be about 0.1 eV too high for each Sn atom, as our fit to measured intermetallics also finds, with a wide scatter. That changes its energy above the hull only where elemental Sn is a competing phase."], "structure": {"cell": {"a": 8.365, "c": 4.964}, "sites": [["Y", "2a", 0, 0, 0], ["Cu", "2c", 0, 0.5, 0.5], ["Cu", "8j", 0.0664, 0.203, 0.5], ["Cu", "8k", 0.172, 0.672, 0.246], ["Sn", "4g", 0.3705, 0.8705, 0]], "relaxed_in": "r²SCAN", "starting_structure": "a calculated one from the Alexandria database"}, "values": {"plasma_frequency_eV": 3.02, "rms_fermi_velocity_1e5_m_per_s": 4.9, "resistivity_times_mean_free_path_1e-16_ohm_m2": 28.7}, "ground_state": {"method": "r²SCAN", "program": "dft", "energy_above_hull_meV_per_atom": 19, "magnetic_order": "none"}, "notes_on_the_results": {"notes": ["On their own k-mesh, these sums have 0.21 states per eV and atom at the Fermi level.", "The resistivity times λ is 29.9 × 10⁻¹⁶ Ω m² in the ab plane and 26.6 along c, with a harmonic mean of 28.7."]}, "run_times": {"this_property": ["r²SCAN single point with band energies, 7 runs (24 atoms, 128 k-points): from 23 s (bands at 36 k-points) to 2.2 min (bands at 399 k-points) on 16 vCPUs (Intel Xeon), summing to 9.8 min.", "BoltzTraP2, band interpolation and Boltzmann transport, 4 runs (24 atoms): from 3 s (8 bands, 75 irreducible k-points) to 5 s (8 bands, 399 irreducible k-points) on 4 vCPUs, summing to 17 s.", "Together these used 2.6 vCPU-hours."]}}